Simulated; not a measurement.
{"formula": "CaAg2V4O12", "space_group": "P4/nbm", "property": "large polarons", "method": {"name": "r²SCAN, by Fröhlich's model and Feynman's solution of it, from the band masses, the Born charges and the vibrations at Γ", "program": "dft", "known_error": "In our tests on six simple semiconductors and halides, the electrons' coupling lay within 20% of the value that follows from measurements in five (listed by Devreese, arXiv:cond-mat/0004497) and was half of it in CuCl (whose measured phonon we took from memory), and holes, edges of d or f bands and compounds of Pb, Bi or Po weren't tested."}, "notes": ["Masses are in electron masses, at the polar phonons' energy from each band edge, and α is the Fröhlich coupling. The model leaves out short-range forces, which can trap a carrier whatever its α.", "Here k is in the reciprocal vectors of the cell that is given.", "The remaining notes are on the crystal's structure and ground state.", "r²SCAN puts Cu's and Ag's filled d levels too high, so such a compound's gap is typically 0.8 to 1.5 eV too narrow, and can close."], "structure": {"origin_choice": 2, "cell": {"a": 10.337, "c": 4.972}, "sites": [["Ag", "4e", 0, 0, 0], ["Ca", "2a", 0.25, 0.25, 0], ["V", "8l", 0.5267, 0.25, 0.5], ["O", "8m", 0.1299, 0.8701, 0.353], ["O", "16n", 0.0606, 0.1815, 0.2596]], "relaxed_in": "r²SCAN", "starting_structure": "a calculated one from the Materials Project"}, "values": {"electron_frohlich_coupling": null, "electron_polaron_binding_meV": null, "electron_polaron_mass_m_e": null, "hole_frohlich_coupling": 2.99, "hole_polaron_binding_meV": 171, "hole_polaron_mass_m_e": 5.2, "mean_longitudinal_polar_phonon_meV": 55}, "ground_state": {"method": "r²SCAN", "program": "dft", "energy_above_hull_meV_per_atom": 0, "magnetic_order": "none"}, "notes_on_the_results": {"notes": ["ε∞ is 4.73 and ε₀ is 9.43, and 1/ε∞ − 1/ε₀, as a mean over directions, is 0.105. The longitudinal polar modes that screen most lie between 26 and 118 meV. One mean stands for them only roughly.", "Electrons, at Γ: the conductivity mass is 2.4, and α uses ⟨√m⟩² = 2.5. Summed over the polar modes, α is 2.83, and with a mean phonon of 54 meV the length √(ħ/2mω) is 5.3 Å. The polaron is bound by 160 meV, and its mass is 4.4. So heavy a carrier, with so short a length, may really be a small polaron, which this model doesn't describe. None of these numbers for the electrons counts as a value, since in r²SCAN another valley at Z, or a flat stretch of the band, lies within 0.05 eV of their edge, and the model leaves that out.", "Holes, at Z: the conductivity mass is 2.7, and α uses ⟨√m⟩² = 2.8. Summed over the polar modes, α is 2.99, and with a mean phonon of 55 meV the length √(ħ/2mω) is 5.0 Å. The polaron is bound by 171 meV, and its mass is 5.2. So heavy a carrier, with so short a length, may really be a small polaron, which this model doesn't describe. Another valley at a point near k = (0.5, 0.5, 0.21), 0.08 eV further from the gap, is left out."]}, "run_times": {"this_property": ["r²SCAN DFPT Γ-point phonons, permittivity and Born charges with their ground state (38 atoms, 32 k-points, further k-points of its own for the field's response): 2.5 min on 16 vCPUs (AMD EPYC).", "r²SCAN single point with band energies, 6 runs (38 atoms, 24 k-points): from 11 s (bands at 9 k-points) to 26 s (bands at 49 k-points) on 16 vCPUs (AMD EPYC), summing to 1.7 min.", "r²SCAN single point with band energies, 2 runs (38 atoms, 24 k-points): 20 s (bands at 1 k-point) and 23 s (bands at 6 k-points) on 4 vCPUs (AMD EPYC).", "Together these used 69 vCPU-minutes."]}}